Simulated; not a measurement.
{"formula": "V6FeAl", "space_group": "Pm-3", "property": "orbital make-up of the electronic states", "method": {"name": "r²SCAN, with Löwdin's projections of the states", "program": "our DFT code", "known_error": "In our tests on 61 crystals, our DFT code and VASP agreed within 0.05 eV on a centre and 1 point on a share nine times in ten, but another choice of orbitals often changes a share by 10 to 60% of itself, and typically moves a centre by 0.1 eV, or by 0.3 for an early metal's d and 0.7 for a metal's p."}, "notes": ["Our DFT code projects the states on free atoms' orbitals, made orthogonal by Löwdin's method, and our own script averages over energy, so counts and shares are approximate.", "A shell's centre is the mean energy of the middle 80% of its filled states, over all its element's atoms, and its marks are the means around their 10% and 90% points. Its count includes its share of the bonds, so a formally empty shell has one too.", "Energies are from the Fermi level, and states are counted down to −12 eV, or −17 for V 3d and Al 3p. A shell may have gaps between its marks, so its centre is a mean and needn't be a level. Weight in a distant band can pull a mark far out, and the centre too.", "Densities of states are of both spins, and are converged to about 5%, except beside narrow peaks and in dips. Those at the Fermi level are averaged over about 0.1 eV, so beside a steep edge they take in its tail.", "The rest of the states lies in shells that aren't named, such as most elements' outer s, or in no orbital, as between the atoms. Most metals' empty p shells aren't projected on, so their neighbours' counts and shares take in part of that weight.", "The remaining notes are on the crystal's structure and ground state.", "r²SCAN puts the magnetic metals Cr, Fe and Co too low in energy beside many of their compounds, so one that has been made can seem unstable, most of all where that element is among its competing phases.", "r²SCAN can give a metal moments that are too large, or that the real one lacks, and can choose the wrong order."], "values": {"filled_shells": {"V 3d": {"electrons_per_atom": 4.0, "centre_eV": -1.64, "lower_mark_eV": -3.5, "upper_mark_eV": -0.5}, "Fe 3d": {"electrons_per_atom": 6.8, "centre_eV": -2.4, "lower_mark_eV": -3.5, "upper_mark_eV": -0.8}, "Al 3p": {"electrons_per_atom": 2.6, "centre_eV": -2.9, "lower_mark_eV": -4.9, "upper_mark_eV": -1.2}}, "states_at_the_fermi_level_per_eV_per_atom": 0.62, "mean_states_per_eV_per_atom_in_ranges_from_the_fermi_level": {"−1.5 to 0 eV": 1.26, "−0.3 to 0 eV": 0.66, "0 to 0.3 eV": 0.88, "0 to 1.5 eV": 0.94}, "shares_at_the_fermi_level_percent": {"V 3d": 81, "Fe 3d": 7, "Al 3p": 2, "the rest": 10}, "states_at_the_fermi_level_per_eV_per_atom_of_its_element": {"V 3d": 0.66, "Fe 3d": 0.35, "Al 3p": 0.094}}, "structure": {"cell": {"a": 4.71}, "sites": [["V", "6f", 0.2426, 0, 0.5], ["Fe", "1a", 0, 0, 0], ["Al", "1b", 0.5, 0.5, 0.5]], "relaxed_in": "r²SCAN", "starting_structure": "a calculated one from the Open Quantum Materials Database"}, "ground_state": {"method": "r²SCAN", "program": "our DFT code", "energy_above_hull_meV_per_atom": 49, "magnetic_order": "ferrimagnetic"}, "notes_on_the_results": {"notes": ["Within 1.5 eV of the Fermi level the density of states, per eV and atom and averaged over about 0.1 eV, is highest (1.78) at −0.75 eV. It stays above half of that from −2.12 to −0.43 eV, which reaches beyond those 1.5 eV. Within 1.5 eV of the Fermi level it is lowest (0.59) at +1.20 eV."]}, "run_times": {"this_property": ["Our DFT code, r²SCAN single point with density of states (8 atoms, 8×8×8 k-mesh, 14×14×14 k-mesh for the density of states, spin-polarised): 23 s on 16 vCPUs (AMD EPYC)."]}}